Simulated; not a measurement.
{"formula": "SrY12Co6", "space_group": "Im-3", "property": "magnetic ordering temperature, exchange couplings and magnons", "method": {"name": "r²SCAN linear response, with a classical Monte Carlo", "program": "The DFT code and UppASD 6.0.2"}, "notes": ["The spins are turned slightly, with all the electrons free to relax, and the energy is mapped on E = −Σ J e·e over pairs of unit vectors, so a positive J favours parallel spins.", "The Curie–Weiss temperature is much rougher than an ordering temperature, and can have the wrong sign where couplings compete.", "A coupling's neighbours are the number of such pairs that an atom of its first site has, on average.", "The remaining notes are on the crystal's structure and ground state.", "r²SCAN puts the magnetic metals Cr, Fe and Co too low in energy beside many of their compounds, so one that has been made can seem unstable, most of all where that element is among its competing phases.", "r²SCAN can give a metal moments that are too large, or that the real one lacks, and can choose the wrong order."], "caution": "Some of these results are doubtful; see the notes after them.", "values": {"curie_temperature_K": 172, "mean_field_temperature_K": 330, "curie_weiss_temperature_K": 330, "model_keeps_the_order": true, "magnon_bandwidth_meV": 353, "mean_spins_by_hirshfeld_partitioning_μB": {"Co": 0.79}, "chief_couplings": [{"pair": "Co–Co", "distance_Å": 2.18, "neighbours": 1, "J_meV": 52.0}, {"pair": "Co–Co", "distance_Å": 4.04, "neighbours": 4, "J_meV": 1.0}, {"pair": "Co–Co", "distance_Å": 6.17, "neighbours": 4, "J_meV": 4.4}, {"pair": "Co–Co", "distance_Å": 6.42, "neighbours": 8, "J_meV": 0.5}, {"pair": "Co–Co", "distance_Å": 7.93, "neighbours": 8, "J_meV": 0.35}]}, "structure": {"cell": {"a": 9.965}, "sites": [["Y", "24g", 0, 0.1943, 0.3154], ["Sr", "2a", 0, 0, 0], ["Co", "12e", 0.1094, 0, 0.5]], "relaxed_in": "r²SCAN", "starting_structure": "a guess, made by putting other elements into a known structure and scaling its cell"}, "ground_state": {"method": "r²SCAN", "program": "dft", "energy_above_hull_meV_per_atom": 85, "magnetic_order": "ferromagnetic"}, "notes_on_the_results": {"notes": ["In this calculation it is a metal. The moments on Y (0.28 μB) and Sr (0.20 μB) count as induced, and not as spins. Induced moments are by Hirshfeld's partitioning. The spins of Co are given the atoms' own moments, by Hirshfeld's partitioning, since the DFT code's figure for the moment that turns with each is much smaller, or of the other sign. The magnons depend on that choice, and are rough.", "All of one atom's couplings add up to: Co +85.4 meV. The model fades them out between 12 and 24 Å, and each sum is of the faded ones, though the chief couplings are given whole.", "In the model this order is stable against every small turn, so no spiral, canting or other order lies lower.", "Moments this small change their size as they turn, which the model leaves out, so the temperatures may be wrong by a factor of two or more.", "The magnons are from linear spin-wave theory without anisotropy, and the stiffness D of ħω = Dq² is 1410 meV Å². That is an exchange stiffness A of 1.8 pJ/m. The stiffness is for the crystal's own net moment, which is 0.34 times the sum of the model's spins. With the two so far apart, neither stiffness is given as a value. The higher magnons would be broadened by the electrons' spin flips. The model holds these small moments at a fixed size, so its magnons may be far off.", "The response is on a k-mesh of 216 points, with a smearing of 0.1 eV.", "A metal's distant couplings converge slowly. In our test on 142 metals of up to 16 atoms, by the force theorem, a k-mesh 1.5 times as fine, with the couplings faded out by 36 Å, changed the mean-field temperature by a median 1%. It changed those stiffnesses and magnon speeds that we would give as values by a median 3%, and one in ten by over 14%, and it reversed the order's stability against small turns in 9 of the metals."]}, "run_times": {"this_property": ["r²SCAN single point (19 atoms, 32 k-points, spin-polarised, light settings): 20 s on 4 vCPUs (Intel Xeon).", "r²SCAN single point with exchange couplings (19 atoms, 6×6×6 k-mesh, spin-polarised): 9.7 min on 60 vCPUs (Intel Xeon).", "UppASD, classical Heisenberg Monte Carlo temperature scan with the model's ground state and spin waves (6 spins and 2,103 couplings per cell, supercells of some thousands of spins): 5.6 min on 2 vCPUs (AMD EPYC).", "Together these used 9.9 vCPU-hours."]}}